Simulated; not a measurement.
{"formula": "Rb2PdBr4Cl2", "space_group": "I4/mmm", "property": "band gap", "method": {"name": "HSE06, without phonons or spin–orbit coupling, but for the values that name the coupling", "program": "dft", "known_error": "We have no test on such crystals, and in our tests on nine compounds of Pd, Pt or Ir without moments, none an oxide, fluoride or chloride, HSE06 missed the measured gap by 0.3 eV on average, either way."}, "notes": ["Coordinates of k are in the reciprocal axes of the conventional cell."], "values": {"band_gap_eV": 1.22, "gap_type": "indirect", "valence_top_at": "Γ", "conduction_bottom_at": "zone-boundary point k = (0.5, 0.5, 0)", "least_direct_gap_eV": 1.41, "least_direct_gap_at": "zone-boundary point k = (0, 0, 1)", "band_gap_with_spin_orbit_eV": 1.2}, "structure": {"cell": {"a": 7.169, "c": 10.181}, "sites": [["Rb", "4d", 0, 0.5, 0.25], ["Pd", "2a", 0, 0, 0], ["Br", "8h", 0.2448, 0.2448, 0], ["Cl", "4e", 0, 0, 0.2294]], "relaxed_in": "r²SCAN+rVV10", "starting_structure": "a calculated one from the Alexandria database"}, "ground_state": {"method": "r²SCAN+rVV10", "program": "dft", "energy_above_hull_meV_per_atom": 4, "band_gap_eV": 0.5, "magnetic_order": "none"}, "notes_on_the_results": {"notes": ["The gap with spin–orbit coupling is HSE06's, less the 0.02 eV that the coupling takes from the gap in r²SCAN on this structure."]}, "run_times": {"this_property": ["HSE06 single point with band energies (9 atoms, 75 k-points, bands at 4 k-points): 23 s on 16 vCPUs (Intel Xeon).", "r²SCAN single point, 2 runs (9 atoms): 7 s (144 k-points) and 8 s (75 k-points) on 4 vCPUs.", "r²SCAN single point with band energies, 2 runs (9 atoms, 5×5×5 k-mesh): 13 s (bands at 10 k-points) and 29 s (bands at 61 k-points) on 4 vCPUs (Intel Xeon).", "r²SCAN+SOC single point with band energies (9 atoms, 75 k-points, with a search for the band edges over many further k-points): 19 s on 16 vCPUs (Intel Xeon).", "Together these used 15 vCPU-minutes.", "Of these, the runs added for a study of the band edges with spin–orbit coupling (methods run: r²SCAN, r²SCAN+SOC) used 8.9 vCPU-minutes.", "A calculation may also rest on runs that weren't added for it."]}}